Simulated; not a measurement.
{"formula": "Cu7Ag", "space_group": "C2/m", "property": "plasma frequency and Fermi velocity", "method": {"name": "r²SCAN", "program": "The DFT code and BoltzTraP2 26.3.1", "known_error": "In our tests on 28 metals, its plasma frequencies missed the measured ones by 13% in the median and were mostly too high, most of all in the magnets Fe and FeSn, at 1.7 and 2.6 times the measured."}, "notes": ["BoltzTraP2 interpolated the bands from 13148 irreducible k-points. The sums over the Fermi surface are at 300 K, without spin–orbit coupling. The plasma frequency is Drude's, unscreened. All electrons are taken to have one mean free path λ, which isn't calculated. Correlations that make electrons heavier are left out."], "values": {"plasma_frequency_eV": 8.54, "rms_fermi_velocity_1e5_m_per_s": 10.9, "resistivity_times_mean_free_path_1e-16_ohm_m2": 7.56, "lowest_plasma_frequency_eV": 8.43, "highest_plasma_frequency_eV": 8.65, "resistivity_times_mean_free_path_along_best_axis_1e-16_ohm_m2": 7.44, "resistivity_times_mean_free_path_along_worst_axis_1e-16_ohm_m2": 7.68}, "structure": {"cell": {"a": 16.86, "b": 2.611, "c": 4.459, "beta": 94.26}, "sites": [["Cu", "2a", 0, 0, 0], ["Cu", "4i", 0.1316, 0, 0.3739], ["Cu", "4i", 0.2485, 0, 0.7521], ["Cu", "4i", 0.3725, 0, 0.1156], ["Ag", "2d", 0, 0.5, 0.5]], "relaxed_in": "r²SCAN", "starting_structure": "a calculated one from the Open Quantum Materials Database"}, "ground_state": {"method": "r²SCAN", "program": "dft", "energy_above_hull_meV_per_atom": 66, "magnetic_order": "none"}, "notes_on_the_results": {"notes": ["The plasma frequency is 8.65 eV at 14° from the normal to the ab plane, 8.54 at 14° from a and 8.43 along b, with a root mean square of 8.54. On their own k-mesh, these sums have 0.29 states per eV and atom at the Fermi level.", "The resistivity times λ is 7.44 × 10⁻¹⁶ Ω m² at 28° from the normal to the ab plane, 7.56 along b and 7.68 at 14° from [10−1], with a harmonic mean of 7.56.", "The remaining notes are on the crystal's structure and ground state.", "Another structure of this formula, one from OQMD in space group Pmmm, lies 16 meV per atom below the crystal."]}, "run_times": {"this_property": ["r²SCAN single point with band energies, 27 runs (8 atoms, 512 k-points): from 10 s (bands at 320 k-points) to 23 s (bands at 939 k-points) on 16 vCPUs (AMD EPYC), summing to 8.0 min.", "BoltzTraP2, band interpolation and Boltzmann transport, 3 runs (8 atoms, 7 bands): from 17 s (241 irreducible k-points) to 21 s (1,656 irreducible k-points) on 4 vCPUs (AMD EPYC), summing to 57 s.", "BoltzTraP2, band interpolation and Boltzmann transport, 2 runs (8 atoms, 7 bands): 52 s (4,424 irreducible k-points) and 13 min (13,148 irreducible k-points) on 32 vCPUs.", "Together these used 9.7 vCPU-hours."]}}